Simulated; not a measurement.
{"formula": "Ag2B2SeS3", "space_group": "C2", "property": "point defect", "of": {"defect": "Be on B's site"}, "method": {"name": "r²SCAN supercell at one k-point, searched from several starting structures in PBEsol, corrected for its size, and set against HSE06's band edges", "program": "VASP 6.6.1, with our DFT code for the band edges and the permittivity, and pydefect 0.10.1 for the correction", "known_error": "Twenty-four acceptors' levels were 0.26 eV from measured ones on average, and mostly too deep; formation energies were 0.5 eV off for Schottky and Frenkel pairs, nearly all in halides, and a like calculation of neutral oxygen vacancies was 0.8 eV off."}, "notes": ["Charges from +1 to −1 were calculated, in a supercell of 48 atoms whose images lie 9.8 Å apart. There, at one mean-value k-point, away from Γ, VASP relaxed nine defect structures with PBEsol, and then, with r²SCAN, the best at each charge that the defect held. A relaxation stops, often at its first step in the second functional, once it is predicted to gain under 4 meV more in the first or 8 meV in the second, and that gain is counted. One that runs out of steps may have up to 50 meV left. The size correction (after Kumagai and Oba) uses a static permittivity of 9.3 to 10.5 by axis.", "The remaining notes are on the crystal's structure and ground state.", "r²SCAN puts Cu's and Ag's filled d levels too high, so such a compound's gap is typically 0.6 to 1.1 eV too narrow, and can close."], "caution": "Some of these results are doubtful; see the notes after them.", "structure": {"cell": {"a": 10.075, "b": 5.472, "c": 5.699, "beta": 121.21}, "sites": [["Ag", "4c", 0.1391, 0, 0.8991], ["B", "4c", 0.1289, 0.463, 0.3893], ["Se", "2a", 0, 0.6348, 0], ["S", "2b", 0, 0.296, 0.5], ["S", "4c", 0.2593, 0.2235, 0.3529]], "relaxed_in": "r²SCAN", "starting_structure": "a guess, made by putting other elements into a known structure and scaling its cell"}, "values": {"host_band_gap_eV": 2.75, "stable_charges": [0, -1], "transition_levels": [{"charges": "0/-1", "above_valence_band_eV": 0.18, "below_conduction_band_eV": 2.56, "kind": "shallow acceptor"}], "formation_energy_with_fermi_level_at_valence_band_top_eV": {"0": 0.7, "-1": 0.88}, "formation_energy_with_fermi_level_in_mid_gap_eV": -0.5, "growth_for_these_energies": {"favours_the_defect": "most", "chemical_potentials_from_elements_at_0_K_eV": {"Be": -2.19, "B": -0.87}, "in_equilibrium_with": ["the phases into which the crystal would decompose, in its place", "solid B₂S₃ from our own calculations", "solid BS₂", "solid BeS from the Materials Project"]}}, "ground_state": {"method": "r²SCAN", "program": "our DFT code", "energy_above_hull_meV_per_atom": 83, "magnetic_order": "none"}, "notes_on_the_results": {"notes": ["Aligned by the mean electrostatic potential, HSE06's valence-band top lies 0.46 eV below r²SCAN's, and its conduction-band bottom 0.12 eV above r²SCAN's, whose gap is 2.17 eV with the supercell's settings. Unless it is said below, a deep level stays put while those edges move, so its depth changes by that edge's shift.", "The level (0/−1) is shallow: no deeper state of its hole was found by a search that began in PBEsol, and a hydrogen-like model with a calculated band mass of 1.3 free-electron masses binds it by roughly 0.18 eV.", "At a charge of −1, it has 3 S at 2.06 to 2.10 Å and 1 Se at 2.26 Å, where B had 3 S at 1.94 Å and 1 Se at 2.12 Å.", "These energies put the crystal 83 meV per atom above its competing phases of other formulas, so it is taken as level with them, which narrows the chemical potentials' range or fixes them.", "With the Fermi level less than 1.87 eV below the conduction-band bottom its energy is below zero, so it would form until it had pushed the Fermi level back. No growth is in equilibrium with so unstable a crystal. Its own atoms' chemical potentials are on average 0.08 eV higher than those that are used, and one element's may be many times that, which would shift the formation energies, but not the levels.", "Only the nearest neighbours are listed, so longer bonds may be left out. HSE06 often makes so wide a gap too narrow, by a few tenths of an eV or, in the widest, by over 2 eV, so levels may lie further from one edge or both than is given, and one just inside the true gap may be missed. The edges' error also passes into the formation energies of charged states, and of those with a shallow or localised carrier."]}, "run_times": {"this_property": ["Our DFT code, r²SCAN single point (8 atoms, 72 k-points): 8 s on 4 vCPUs (Intel Xeon).", "Our DFT code, HSE06 single point with band energies (8 atoms, 75 k-points, bands at 6 k-points): 50 s on 16 vCPUs (Intel Xeon).", "Our DFT code, r²SCAN single point with band energies (8 atoms, 135 k-points, bands at 4 k-points): 12 s on 4 vCPUs (Intel Xeon).", "Our DFT code, r²SCAN DFPT Γ-point phonons, permittivity and Born charges with their ground state (8 atoms, 120 k-points, further k-points of its own for the field's response): 37 s on 16 vCPUs (AMD EPYC).", "pydefect, finite-size charge corrections, 7 runs: 2 s each on 4 vCPUs, summing to 14 s.", "Its runs, timed or not, include those on the perfect crystal, and any on an element, but not those behind its hull of competing phases."]}}